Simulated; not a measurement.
{"formula": "SrYCuSe3", "space_group": "Cmcm", "property": "infrared spectrum", "method": {"name": "r²SCAN, from the harmonic vibrations at Γ and the Born charges", "program": "dft", "known_error": "In our tests of r²SCAN on 200 measured infrared and Raman lines of 41 crystals, half of the frequencies were within 1.6% and nine in ten within 7%, soft ones worst, but no intensity was compared with a measurement."}, "notes": ["By symmetry, the optical modes are 5Ag + 4B1g + B2g + 5B3g, seen in Raman spectra alone; 6B1u + 6B2u + 4B3u, seen in infrared spectra alone; and 2Au, seen in neither.", "Only a few kinds of bond are examined in naming a mode's motion, so it may also stretch others.", "The lines are at their harmonic, transverse frequencies. Stability away from Γ wasn't calculated. Intensities are areas, averaged over directions and for a mole of the formula as it's written. A relative one has the largest as 100, and is null where symmetry forbids the line. Brackets give the direction of the field that is absorbed. Only the main shares of the kinetic energy are given.", "The remaining notes are on the crystal's structure and ground state.", "r²SCAN puts Cu's and Ag's filled d levels too high, so such a compound's gap is typically 0.6 to 1.1 eV too narrow, and can close."], "values": {"infrared_active_lines": 16, "strongest_line_cm-1": 152, "its_intensity_km_per_mol": 391, "total_intensity_km_per_mol": 1393, "highest_polar_longitudinal_frequency_cm-1": 230, "lines": [{"frequency_cm-1": 48, "symmetry": "B1u (∥ c)", "relative_intensity": 5, "raman_active": false, "kinetic_energy": "Sr 37%, Se 36%, Y 23%"}, {"frequency_cm-1": 60, "symmetry": "B1g", "relative_intensity": null, "raman_active": true, "kinetic_energy": "Cu 49%, Se 30%, Sr 21%"}, {"frequency_cm-1": 64, "symmetry": "Au", "relative_intensity": null, "raman_active": false, "kinetic_energy": "Se 54%, Y 46%"}, {"frequency_cm-1": 67, "symmetry": "B3g", "relative_intensity": null, "raman_active": true, "kinetic_energy": "Sr 54%, Se 35%"}, {"frequency_cm-1": 67, "symmetry": "Ag", "relative_intensity": null, "raman_active": true, "kinetic_energy": "Se 40%, Cu 37%, Sr 23%"}, {"frequency_cm-1": 73, "symmetry": "B3u (∥ a)", "relative_intensity": 0, "raman_active": false, "kinetic_energy": "Cu 57%, Se 27%, Y 16%"}, {"frequency_cm-1": 92, "symmetry": "B3g", "relative_intensity": null, "raman_active": true, "kinetic_energy": "Cu 49%, Sr 31%, Se 21%"}, {"frequency_cm-1": 93, "symmetry": "B1u (∥ c)", "relative_intensity": 10, "raman_active": false, "kinetic_energy": "Se 38%, Cu 32%, Y 29%"}, {"frequency_cm-1": 93, "symmetry": "B1g", "relative_intensity": null, "raman_active": true, "kinetic_energy": "Sr 57%, Cu 30%"}, {"frequency_cm-1": 94, "symmetry": "B2u (∥ b)", "relative_intensity": 8, "raman_active": false, "kinetic_energy": "Cu 39%, Se 36%"}, {"frequency_cm-1": 102, "symmetry": "B1u (∥ c)", "relative_intensity": 14, "raman_active": false, "kinetic_energy": "Sr 43%, Se 39%, Y 17%"}, {"frequency_cm-1": 104, "symmetry": "B3u (∥ a)", "relative_intensity": 1, "raman_active": false, "kinetic_energy": "Sr 71%, Y 18%"}, {"frequency_cm-1": 107, "symmetry": "Ag", "relative_intensity": null, "raman_active": true, "kinetic_energy": "Sr 67%, Se 17%, Cu 16%"}, {"frequency_cm-1": 120, "symmetry": "B2u (∥ b)", "relative_intensity": 37, "raman_active": false, "kinetic_energy": "Sr 59%, Se 31%"}, {"frequency_cm-1": 131, "symmetry": "B2g", "relative_intensity": null, "raman_active": true, "kinetic_energy": "Se 100%"}, {"frequency_cm-1": 139, "symmetry": "B1g", "relative_intensity": null, "raman_active": true, "kinetic_energy": "Se 84%, Sr 16%"}, {"frequency_cm-1": 142, "symmetry": "B2u (∥ b)", "relative_intensity": 2, "raman_active": false, "kinetic_energy": "Y 44%, Se 31%, Cu 23%"}, {"frequency_cm-1": 148, "symmetry": "Au", "relative_intensity": null, "raman_active": false, "kinetic_energy": "Y 54%, Se 46%"}, {"frequency_cm-1": 149, "symmetry": "B3g", "relative_intensity": null, "raman_active": true, "kinetic_energy": "Se 88%"}, {"frequency_cm-1": 152, "symmetry": "B3u (∥ a)", "relative_intensity": 100, "raman_active": false, "kinetic_energy": "Se 50%, Y 45%"}, {"frequency_cm-1": 154, "symmetry": "B1g", "relative_intensity": null, "raman_active": true, "kinetic_energy": "Se 73%, Cu 21%", "motion": "stretches Cu–Se"}, {"frequency_cm-1": 155, "symmetry": "B3u (∥ a)", "relative_intensity": 31, "raman_active": false, "kinetic_energy": "Se 71%, Cu 20%", "motion": "stretches Cu–Se"}, {"frequency_cm-1": 159, "symmetry": "B1u (∥ c)", "relative_intensity": 65, "raman_active": false, "kinetic_energy": "Se 39%, Cu 35%, Y 26%", "motion": "stretches Cu–Se"}, {"frequency_cm-1": 162, "symmetry": "Ag", "relative_intensity": null, "raman_active": true, "kinetic_energy": "Se 76%, Cu 15%"}, {"frequency_cm-1": 167, "symmetry": "Ag", "relative_intensity": null, "raman_active": true, "kinetic_energy": "Se 81%, Cu 18%"}, {"frequency_cm-1": 168, "symmetry": "B2u (∥ b)", "relative_intensity": 10, "raman_active": false, "kinetic_energy": "Se 87%"}, {"frequency_cm-1": 181, "symmetry": "B3g", "relative_intensity": null, "raman_active": true, "kinetic_energy": "Se 75%, Cu 19%"}, {"frequency_cm-1": 182, "symmetry": "Ag", "relative_intensity": null, "raman_active": true, "kinetic_energy": "Se 85%", "motion": "stretches Cu–Se"}, {"frequency_cm-1": 184, "symmetry": "B3g", "relative_intensity": null, "raman_active": true, "kinetic_energy": "Se 81%, Cu 19%", "motion": "stretches Cu–Se"}, {"frequency_cm-1": 184, "symmetry": "B1u (∥ c)", "relative_intensity": 30, "raman_active": false, "kinetic_energy": "Se 59%, Y 40%"}, {"frequency_cm-1": 193, "symmetry": "B1u (∥ c)", "relative_intensity": 10, "raman_active": false, "kinetic_energy": "Y 47%, Se 38%"}, {"frequency_cm-1": 199, "symmetry": "B2u (∥ b)", "relative_intensity": 19, "raman_active": false, "kinetic_energy": "Y 45%, Se 31%, Cu 21%", "motion": "stretches Cu–Se"}, {"frequency_cm-1": 209, "symmetry": "B2u (∥ b)", "relative_intensity": 13, "raman_active": false, "kinetic_energy": "Y 65%, Se 34%"}]}, "structure": {"cell": {"a": 4.088, "b": 13.546, "c": 10.622}, "sites": [["Sr", "4c", 0, 0.2487, 0.25], ["Y", "4a", 0, 0, 0], ["Cu", "4c", 0, 0.5284, 0.25], ["Se", "4c", 0, 0.9222, 0.25], ["Se", "8f", 0, 0.3616, 0.5677]], "relaxed_in": "r²SCAN", "starting_structure": "a calculated one, made by putting other elements into a structure from the Materials Project or the Crystallography Open Database and relaxing it with the learned potential PET-OMat"}, "ground_state": {"method": "r²SCAN", "program": "dft", "energy_above_hull_meV_per_atom": 0, "magnetic_order": "none"}, "notes_on_the_results": {"notes": ["The Born charges, as means over directions and each element's atoms, are 2.82 for Sr, 3.73 for Y, 0.44 for Cu and −2.33 for Se. A line's dipole needn't follow from the mean Born charges, since their principal values run from 2.28 to 4.55 for Y and from −2.99 to −1.82 for Se."]}, "run_times": {"this_property": ["r²SCAN DFPT Γ-point phonons, permittivity and Born charges with their ground state (12 atoms, 81 k-points, further k-points of its own for the field's response): 93 s on 16 vCPUs (AMD EPYC)."]}}